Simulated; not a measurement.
{"formula": "EuAuSb", "space_group": "P6_3/mmc", "property": "the elastic constants, and the bulk, shear and Young's moduli, in a hybrid", "method": {"name": "small strains in a hybrid, starting from the crystal as relaxed in PBE0", "program": "dft", "run_in": "PBE0", "by_quantity": ["bulk modulus: PBE0, Hill's mean"], "in_general": "The crystal is strained slightly along each independent direction, in the hybrid that relaxed it and its own magnetic order. Each cell's atoms are relaxed on a coarse k-mesh, and r²SCAN's change of stress on a fine one corrects for that, except in a magnetic or correlated insulator, or where a strain nearly closes r²SCAN's gap. The moduli are Hill's means at 0 K. The DFT code relaxes the crystal and each strained cell's atoms, and gives the stresses. Our own scripts combine them and fit the constants.", "caveats": ["The DFT code strained the relaxed crystal in PBE0. Its largest moment is 6.96 μB. Its stresses are corrected for a coarse k-mesh by runs of r²SCAN.", "Those differ slightly, which adds to the error of any difference between the runs, and can by itself fail a check."]}, "caution": "Some of these results are doubtful; see the notes after them.", "values": {"bulk_modulus_in_GPa": 54, "shear_modulus_in_GPa": 33, "Young's_modulus_in_GPa": 83}, "structure": {"cell": {"a": 4.706, "c": 8.619}, "sites": [["Eu", "2a", 0, 0, 0], ["Au", "2c", "1/3", "2/3", 0.25], ["Sb", "2d", "1/3", "2/3", 0.75]], "relaxed_in": "PBE0", "starting_structure": "a measured one from the Crystallography Open Database"}, "notes_on_the_results": {"notes": ["The DFT code strained the relaxed crystal in PBE0. Its largest moment is 6.96 μB. Its stresses are corrected for a coarse k-mesh by runs of r²SCAN. r²SCAN has next to no gap there, so a second coarse mesh checks that correction. With unscreened exchange a metal's shear constants may be further off.", "Elastic constants in GPa (atoms relaxed under strains of about 2%, x along a and y in the plane of a and b): C₁₁ = 142, C₁₂ = 60.5, C₁₃ = 20.4, C₃₃ = 61.2, C₄₄ = 25.7.", "A polycrystal, by Hill's mean: bulk modulus 54.2 GPa, shear modulus 33.1 GPa, Young's modulus 82.6 GPa, Poisson's ratio 0.25.", "With 144 k-points on the coarse mesh in place of 81, the bulk and shear moduli are 53.9 and 33.0 GPa, and single strains' stiffnesses move by up to 3%.", "Held at PBE0's lattice and not its own, and with its atoms relaxed, r²SCAN gives a bulk modulus of 51.8 GPa and a shear modulus of 27.0 GPa."], "on_the_method": {"caveats": ["r²SCAN has next to no gap there, so a second coarse mesh checks that correction. With unscreened exchange a metal's shear constants may be further off.", "With 144 k-points on the coarse mesh in place of 81, the bulk and shear moduli are 53.9 and 33.0 GPa, and single strains' stiffnesses move by up to 3%."]}}, "run_times": {"this_calculation": ["r²SCAN relaxation in a fixed cell for the elastic constants, 5 runs (6 atoms, 1,800 k-points, spin-polarised): from 27 s (1 step) to 9.8 min (5 steps) on 16 vCPUs, summing to 21 min.", "PBE0 relaxation in a fixed cell for the elastic constants, 5 runs (6 atoms, 81 k-points, spin-polarised): from 71 s (1 step) to 5.7 min (5 steps) on 16 vCPUs, summing to 15 min.", "r²SCAN single point for the elastic constants, 9 runs (6 atoms, spin-polarised): from 11 s (81 k-points) to 22 s (144 k-points) on 4 vCPUs (AMD EPYC), summing to 2.2 min.", "r²SCAN single point for the elastic constants, 5 runs (6 atoms, 1,800 k-points, spin-polarised): 40 s to 3.0 min each on 16 vCPUs (Intel Xeon), summing to 8.1 min.", "PBE0 single point for the elastic constants, 4 runs (6 atoms, 144 k-points, spin-polarised): 93 s to 3.5 min each on 16 vCPUs, summing to 10 min.", "Together these used 14 vCPU-hours."]}}